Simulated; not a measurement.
{"formula": "La5Fe3Ga2", "space_group": "I2_13", "property": "electric field gradients and quadrupole couplings", "method": {"name": "r²SCAN", "program": "dft", "known_error": "In our tests on 74 crystals, none a known magnet or with a U, 83 quadrupole couplings lay typically 10% from the measured ones, but small ones can be far off, and in four salts with nearly degenerate d orbitals Fe's Mössbauer splittings were mostly 1.6 to 3 times too large."}, "notes": ["The gradients are for atoms at rest. Vzz is the tensor's principal value of largest size. A coupling is the size of eQVzz/h, for the isotope's tabulated quadrupole moment Q (Stone, IAEA, INDC(NDS)-0833, 2021). A site's number counts its element's sites in the structure's order.", "The remaining notes are on the crystal's structure and ground state.", "r²SCAN puts the magnetic metals Cr, Fe and Co too low in energy beside many of their compounds, so one that has been made can seem unstable, most of all where that element is among its competing phases.", "r²SCAN can give a metal moments that are too large, or that the real one lacks, and can choose the wrong order."], "caution": "Some of these results are doubtful; see the notes after them.", "values": {"sites": {"La1": {"Vzz_1e21_V_per_m2": -7.55, "asymmetry": 0.28, "isotope": "139La", "quadrupole_coupling_size_MHz": 37.6, "highest_NQR_line_MHz": 7.99}, "La2": {"Vzz_1e21_V_per_m2": 18.4, "asymmetry": 0.32, "isotope": "139La", "quadrupole_coupling_size_MHz": 91.6, "highest_NQR_line_MHz": 19.4}, "Fe": {"Vzz_1e21_V_per_m2": 6.81, "asymmetry": 0.3}, "Ga": {"Vzz_1e21_V_per_m2": 4.94, "asymmetry": 0.27, "isotope": "69Ga", "quadrupole_coupling_size_MHz": 20.4, "highest_NQR_line_MHz": 10.3}}}, "structure": {"cell": {"a": 9.911}, "sites": [["La", "8a", 0.1052, 0.1052, 0.1052], ["La", "12b", 0.4406, 0, 0.25], ["Fe", "12b", 0.8578, 0, 0.25], ["Ga", "8a", 0.2939, 0.2939, 0.2939]], "relaxed_in": "r²SCAN", "starting_structure": "a guess, made by putting other elements into a known structure and scaling its cell"}, "ground_state": {"method": "r²SCAN", "program": "dft", "energy_above_hull_meV_per_atom": 236, "magnetic_order": "antiferromagnetic"}, "notes_on_the_results": {"notes": ["By Löwdin's projections, Ga's p orbital along the axis of Vzz holds 0.80 electrons, and the two across it 0.86 each on average. These counts move charge from anions to cations, so they compare only between sites with like neighbours, and to about 0.03 electron. In our tests an imbalance of under 0.2 electron followed the gradient poorly.", "At La1, La2 and Fe, a coarser mesh of k-points may change the gradient by up to a quarter, or by 0.04 × 10²¹ V/m² where it is small.", "The gradients are those of the magnetic state, whose order, uneven filling of the orbitals or slight distortion can give a site a gradient or an asymmetry that the structure's symmetry forbids. Where it makes a site's atoms differ, the largest is given. Vzz runs from −7.55 to −6.87 at La1, from +14.6 to +18.4 at La2 and from −6.43 to +6.81 at Fe. An NQR line leaves out the hyperfine field of that order, which would split it.", "The remaining notes are on the crystal's structure and ground state.", "A non-collinear magnetic order, of which none was calculated, is likely to be lower.", "In its magnetic order, a distortion strains the crystal by up to 0.8% and shifts atoms by up to 0.04 Å, which is averaged out in the structure that is given."]}, "run_times": {"this_property": ["r²SCAN single point with electric field gradients, 2 runs (40 atoms, spin-polarised): 21 min (54 k-points) and 39 min (108 k-points) on 16 vCPUs (Intel Xeon).", "r²SCAN single point (40 atoms, 108 k-points, spin-polarised): 37 min on 16 vCPUs (Intel Xeon).", "Together these used 26 vCPU-hours."]}}